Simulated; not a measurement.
{"formula": "K2UAs2O9", "space_group": "Pmmn", "property": "band gap", "method": {"name": "HSE06, without phonons or spin–orbit coupling, but for the values that name the coupling", "program": "dft", "known_error": ""}, "notes": ["The change that spin–orbit coupling makes to the gap is from HSE06 made self-consistent with it.", "HSE06's band edges weren't searched for again with the coupling, so its gap with that may really be narrower.", "Coordinates of k are in the reciprocal axes of the conventional cell."], "caution": "The crystal's structure or ground state is in some doubt; see the notes after the results.", "values": {"band_gap_eV": 4.71, "gap_type": "direct", "valence_top_at": "zone-boundary point k = (0, 0, 0.5)", "conduction_bottom_at": "zone-boundary point k = (0, 0, 0.5)", "least_direct_gap_eV": 4.71, "band_gap_with_spin_orbit_eV": 4.44, "least_direct_gap_with_spin_orbit_eV": 4.44}, "structure": {"origin_choice": 2, "cell": {"a": 12.572, "b": 13.381, "c": 5.586}, "sites": [["K", "4e", 0.25, 0.0836, 0.4924], ["K", "4f", 0.5804, 0.25, 0.4787], ["U", "4c", 0, 0, 0], ["As", "4e", 0.25, 0.631, 0.0358], ["As", "4f", 0.1212, 0.25, 0.0095], ["O", "2a", 0.25, 0.25, 0.1422], ["O", "2b", 0.25, 0.75, 0.1765], ["O", "4e", 0.25, 0.6395, 0.7443], ["O", "4f", 0.1252, 0.25, 0.7168], ["O", "8g", 0.0647, 0.1497, 0.1435], ["O", "8g", 0.0731, 0.0181, 0.7284], ["O", "8g", 0.1418, 0.5799, 0.168]], "relaxed_in": "r²SCAN", "starting_structure": "a calculated one from the Materials Project"}, "ground_state": {"method": "r²SCAN", "program": "dft", "energy_above_hull_meV_per_atom": 0, "band_gap_eV": 2.83, "band_gap_with_spin_orbit_eV": 2.56, "magnetic_order": "none"}, "notes_on_the_results": {"notes": ["A uranyl group also absorbs light from about 2.5 eV (Skrodzki et al., 2018, Sci. Rep. 8, 11629), by an excitation within the group, which a band gap leaves out.", "The remaining notes are on the crystal's structure and ground state.", "The ground state's band edges weren't searched for again with spin–orbit coupling, so its gap with that may be too wide."]}, "run_times": {"this_property": ["HSE06 single point with band energies (56 atoms, 6 k-points, bands at 6 k-points): 4.9 min on 32 vCPUs (Intel Xeon).", "HSE06 single point (56 atoms, 4 k-points): 1.7 min on 32 vCPUs (AMD EPYC).", "HSE06+SOC single point (56 atoms, 4 k-points): 77 min on 32 vCPUs (AMD EPYC).", "Together these used 44 vCPU-hours."]}}